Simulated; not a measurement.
{"formula": "Pb(OH)Cl", "space_group": "Pnma", "property": "lattice thermal conductivity", "of": {"temperature_K": 300}, "method": {"name": "the phonons' Boltzmann equation with three-phonon, four-phonon and isotope scattering, and wave-like tunnelling between branches, on forces from r²SCAN", "program": "The DFT code, phono3py 4.13 and FourPhonon 1.3, with our own scripts for the force constants", "known_error": "In our tests near 300 K, some in PBEsol, crystals that were too anharmonic for this method or had imaginary modes came out at 0.3 to 4 times the measured value."}, "notes": ["Wavevectors q are in the reciprocal axes of the conventional cell.", "The vibrations are calculated without spin–orbit coupling, which can shift them with such heavy atoms.", "The remaining notes are on the crystal's structure and ground state.", "The gap in r²SCAN is typically 20 to 30% too narrow, by our tests.", "With spin–orbit coupling a gap in r²SCAN is usually too narrow, so it needn't be nearer the real one than the gap without."], "caution": "Some of these results are doubtful; see the notes after them.", "values": {"conductivity_W_per_m_K": null}, "structure": {"cell": {"a": 7.146, "b": 4.05, "c": 9.735}, "sites": [["Pb", "4c", 0.2056, 0.25, 0.0846], ["O", "4c", 0.3746, 0.25, 0.4594], ["H", "4c", 0.291, 0.25, 0.3814], ["Cl", "4c", 0.4371, 0.25, 0.8219]], "relaxed_in": "r²SCAN", "starting_structure": "a measured one from the Crystallography Open Database"}, "ground_state": {"method": "r²SCAN", "program": "dft", "energy_above_hull_meV_per_atom": 0, "magnetic_order": "none"}, "notes_on_the_results": {"notes": ["The conductivity isn't settled, since at 300 K the calculated widths of its phonons are on average 36.0% of their frequencies, counting none as over 100%, and we trust this perturbation theory only up to 8%. Without four-phonon scattering, whose calculated rates are unsure once they are so high, the mean width would be 8.8%. The fitted force constants give no imaginary phonon.", "The solution itself came to 0.99 W/(m K), as a mean over directions. That and the figures below may be far off, and count as no values. In our tests, crystals that were too anharmonic mostly came out at 0.4 to 0.9 times their measured conductivities, but CuI at 4 times. The force constants were fitted to the forces in 86 randomly displaced supercells, with Born charges found by perturbation theory with r²SCAN.", "By direction, the solution came to 1.00 W/(m K) along a, 0.60 along b and 1.37 along c.", "The heat capacity is 1.85 MJ/(m³ K). In displacements as large as classical thermal motion's, the cubic forces are 21% of the harmonic ones. The strongest bonds set that figure, which says little of a loosely held atom. Over all the modes, most of which carry little heat, the phonons' widths are on average 36.0% of their frequencies, and would be 8.8% without four-phonon scattering. Four-phonon collisions make 50% of the scattering of those that carry the heat.", "Half of the heat is carried by phonons below 62 cm⁻¹, and nine tenths below 274, in a spectrum that reaches 3750 and whose widest gap runs from 688 to 3745. Half is carried by free paths of over 0.59 nm, in modes that hold 5.7% of the heat capacity. Half is carried by phonons that are faster than 1.4 km/s, and half by those that live longer than 0.42 ps. These medians follow whichever modes still carry the heat, so more scattering can raise them. Those figures are of the mean over directions. In the worst one, half of the heat is carried by modes that hold 5.3% of the heat capacity, and the carriers' velocities have a median component that way of 1.3 km/s, and their lifetimes a median of 0.31 ps. In the best, those are 0.26%, 1.00 km/s and 1.4 ps.", "By frequency, in steps of 50 cm⁻¹ from zero, the shares of the heat are 39, 22, 10, 5, 4 and 19%, with 1% above 300. By branch, counted from the lowest at each wavevector, the first 6 carry 3, 12, 4, 10, 6 and 6%, and the other 42 together 58%.", "These are the 8 modes with the largest shares of the heat on this mesh of 455 wavevectors, each with its number of equivalent wavevectors, its frequency, speed and lifetime, and their joint share: branch 2 at q = (1/7, 0, 1/5), ×4, 14 cm⁻¹, 1.4 km/s, 12 ps, 3.3%; branch 2 at q = (1/7, 1/13, 1/5), ×8, 17 cm⁻¹, 1.5 km/s, 5.6 ps, 3.0%; branch 4 at q = (1/7, 0, 0), ×2, 19 cm⁻¹, 2.7 km/s, 4.8 ps, 2.8%; branch 4 at q = (0, 0, 1/5), ×2, 19 cm⁻¹, 2.7 km/s, 3.9 ps, 2.4%; branch 4 at q = (1/7, 0, 1/5), ×4, 26 cm⁻¹, 2.3 km/s, 1.9 ps, 1.5%; branch 2 at q = (0, 0, 1/5), ×2, 9 cm⁻¹, 1.3 km/s, 8.2 ps, 1.1%; branch 2 at q = (1/7, 0, 0), ×2, 9 cm⁻¹, 1.3 km/s, 5.1 ps, 0.7%; branch 2 at q = (0, 1/13, 1/5), ×4, 15 cm⁻¹, 1.5 km/s, 1.9 ps, 0.6%. The modes nearest Γ also stand for the longer waves that the mesh misses, so their shares, and those of the lowest frequencies, depend on the mesh. The four-phonon rates are sampled at random, so the lifetime and share of a mode that is scattered mostly that way can be far off.", "It would be 41% higher without four-phonon scattering, the same with one isotope of each element, and the same by relaxation times. Tunnelling between modes gives 85% of it, or 0.84 W/(m K), which is left out of the shares of the heat above. In grains of 100 nm, whose walls scatter every phonon, it is 0.98 W/(m K), or 99% as much. That includes 0.84 W/(m K) of tunnelling, which was calculated again with the walls' scattering added to the modes' widths. Of the heat in those grains, tunnelling aside, half is carried below 68 cm⁻¹ and nine tenths below 274, and the lowest three branches carry 19%. With tunnelling, the conductivity within such a grain is 0.99 W/(m K) along a, 0.59 along b and 1.37 along c. Tunnelling isn't calculated again for the mean values without four-phonon scattering and with one isotope of each element, but is held at 0.84 W/(m K).", "By the fitted force constants, the lowest optical mode at Γ is 14 cm⁻¹, moving the atoms mostly along b, with 95% of its kinetic energy on Pb; and the lowest mode of the waves that double the cell, at q = (0, 0, 1/2), is 13 cm⁻¹, moving the atoms mostly along b, with 90% of its kinetic energy on Pb. Under 40 cm⁻¹ the fit can be off by tens of cm⁻¹, and can hide a weak instability. A mode can be low because its atoms are heavy, so these shares needn't show which atom is held most loosely.", "At 300 K its phonons are strongly damped. Heat then also shifts their frequencies, which is left out, and can change the value by a third or more. The widths and the four-phonon share may be too high, and the conductivity too low, since the crystal has stiff bonds, with phonons up to 3750 cm⁻¹, and where such bonds swing, as in a molecular ion, this method can overstate four-phonon scattering. Hydrogen's zero-point motion is large, and its effect on the force constants is left out. In our test, r²SCAN gave LiH 1.5 times its measured conductivity, and NaH 3 times a pressed pellet's.", "A separate calculation of its harmonic spectrum, by frozen waves, found no imaginary mode at its own wavevectors."]}, "run_times": {"this_property": ["Drawing of randomly displaced supercells: 1 s on 4 vCPUs (AMD EPYC).", "r²SCAN single point, 62 runs: from 5 s (48 atoms, 2×2×2 k-mesh) to 18 s (80 atoms, 4 k-points) on 16 vCPUs (AMD EPYC), summing to 10 min.", "r²SCAN single point, 28 runs: from 10 s (48 atoms, 3 k-points) to 30 s (80 atoms, 2 k-points) on 4 vCPUs (AMD EPYC), summing to 8.2 min.", "r²SCAN DFPT permittivity and Born charges with their ground state (16 atoms, 36 k-points, further k-points of its own for the field's response): 11 s on 16 vCPUs (AMD EPYC).", "phono3py and FourPhonon, phonon Boltzmann transport with three-phonon scattering and randomly sampled four-phonon processes, after a fit of force constants to given forces (16 atoms, 455 three-phonon q-points): 3.6 min on 16 vCPUs (AMD EPYC).", "Together these used 4.3 vCPU-hours."]}}